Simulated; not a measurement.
{"formula": "CaCu9Zn2", "space_group": "I4_1/amd", "property": "orbital make-up of the electronic states", "method": {"name": "r²SCAN, with Löwdin's projections of the states", "program": "our DFT code", "known_error": "In our tests on 61 crystals, our DFT code and VASP agreed within 0.05 eV on a centre and 1 point on a share nine times in ten, but another choice of orbitals often changes a share by 10 to 60% of itself, and typically moves a centre by 0.1 eV, or by 0.3 for an early metal's d and 0.7 for a metal's p."}, "notes": ["Our DFT code projects the states on free atoms' orbitals, made orthogonal by Löwdin's method, and our own script averages over energy, so counts and shares are approximate.", "A shell's centre is the mean energy of the middle 80% of its filled states, over all its element's atoms, and its marks are the means around their 10% and 90% points. Its count includes its share of the bonds, so a formally empty shell has one too.", "In our tests against measurement (in arXiv:1505.05245 and arXiv:2007.11150), r²SCAN put the d states of Zn and Cd 1.6 to 3.2 eV too high.", "Energies are from the Fermi level, and states are counted down to −12 eV, or −17 for Zn 3d. A shell may have gaps between its marks, so its centre is a mean and needn't be a level. Weight in a distant band can pull a mark far out, and the centre too.", "Densities of states are of both spins, and are converged to about 5%, except beside narrow peaks and in dips. Those at the Fermi level are averaged over about 0.1 eV, so beside a steep edge they take in its tail.", "The empty d shell of Ca is projected on for the shares, and not for the counts.", "The d shell of Ca is wide enough to take in part of the neighbours' states, so its weight at the Fermi level can be too high."], "caution": "Some of these results are doubtful; see the notes after them.", "structure": {"origin_choice": 2, "cell": {"a": 10.005, "c": 6.522}, "sites": [["Ca", "4a", 0, 0.75, 0.125], ["Cu", "4b", 0, 0.25, 0.375], ["Cu", "32i", 0.1231, 0.0421, 0.1816], ["Zn", "8d", 0, 0, 0.5]], "relaxed_in": "r²SCAN", "starting_structure": "a calculated one from the Alexandria database"}, "values": {"filled_shells": {"Cu 3d": {"electrons_per_atom": 9.8, "centre_eV": -3.11, "lower_mark_eV": -4.3, "upper_mark_eV": -2.1}, "Zn 3d": {"electrons_per_atom": 10.0, "centre_eV": -7.7, "lower_mark_eV": -7.9, "upper_mark_eV": -7.1}}, "states_at_the_fermi_level_per_eV_per_atom": 0.31, "mean_states_per_eV_per_atom_in_ranges_from_the_fermi_level": {"−1.5 to 0 eV": 0.34, "−0.3 to 0 eV": 0.33, "0 to 0.3 eV": 0.33, "0 to 1.5 eV": 0.37}, "shares_at_the_fermi_level_percent": {"Cu 3d": 21, "Ca 3d": 10, "the rest": 69}, "states_at_the_fermi_level_per_eV_per_atom_of_its_element": {"Ca 3d": 0.36, "Cu 3d": 0.084, "Zn 3d": 0.007}}, "ground_state": {"method": "r²SCAN", "program": "our DFT code", "energy_above_hull_meV_per_atom": 25, "magnetic_order": "none"}, "notes_on_the_results": {"notes": ["Within 1.5 eV of the Fermi level the density of states, per eV and atom and averaged over about 0.1 eV, is highest (0.47) at +1.05 eV. Within 1.5 eV of the Fermi level it is lowest (0.28) at −0.80 eV.", "The rest of the states lies in shells that aren't named, such as most elements' outer s, or in no orbital, as between the atoms. At the Fermi level it is so large that the named shells are a poor description. Most metals' empty p shells aren't projected on, so their neighbours' counts and shares take in part of that weight."]}, "run_times": {"this_property": ["Our DFT code, r²SCAN single point with density of states, 2 runs (24 atoms, 7×7×7 k-mesh, 12×12×12 k-mesh for the density of states): 2.4 to 3.1 min each on 16 vCPUs (Intel Xeon).", "Of these, the runs added for the analysis of the shells (methods run: r²SCAN) used 38 vCPU-minutes.", "Of these, the runs added for the analysis of the Fermi level (methods run: r²SCAN) used 49 vCPU-minutes.", "A calculation may also rest on runs that weren't added for it."]}}